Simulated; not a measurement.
{"film": "amorphous In–Ga–Zn oxide (In:Ga:Zn = 1:1:2)", "defect": "one added H", "method": "Plane-wave PAW DFT in VASP 6.6.1, with the potentials In_d, Ga_d_GW, Zn, O and H, at 450 eV, in a periodic amorphous cell of about 72 metal atoms, made self-consistent at the one k-point (¼, ¼, ¼). Each run begins with a rough one in PBEsol, which in a charged cell gives a BRMIX warning, as it starts from neutral atoms. Every run is a single point at a structure that r²SCAN relaxed in our DFT code, in a cell that a learned potential had quenched. A defect's structure is a minimum from a search about one site. It needn't be the lowest there, nor its charge the stable one. The cell has one defect for about 100 O, and a uniform background cancels any charge. Its O are matched to the perfect film's by the least movement, which also names any vacant site, and a distance from the defect is from the nearest of that site and its H. r²SCAN and LAK are meta-GGAs, and HSE06 is a screened hybrid. A quadrupole coupling, as NMR sees it, is C_Q = eQV_zz/h, where V_zz is the largest principal value in size of the electric field gradient at the nucleus, with the atoms at rest and no spin. η is that tensor's asymmetry, from 0 to 1, and near 1 the sign of C_Q means little. Q is 2.85783 for ²H, −25.58 for ¹⁷O, 772 for ¹¹⁵In, 107 for ⁷¹Ga and 122 for ⁶⁷Zn, in mb (Pyykkö, Mol. Phys. 116, 1328, 2018), the last good to 8%. The cores are frozen, so their polarisation is left out. The atoms described are any H, any hydroxyl's O, the nearest metal to any H on metal and, where electrons are trapped, the nearby metal or pair of metals whose spheres gain most s electrons in r²SCAN. Beside an H, those must also match the metals that hold the electrons in our DFT code. If that leaves no O or no metal, the most changed one is added, which is that within 4 Å whose 1s level the defect moves most, up or down. In, Ga and Zn count as bonded to O within 2.65, 2.35 and 2.5 Å, and to H within 2.45, 2.2 and 2.25, and H to O within 1.3.", "film's_making": "The film is modelled by 8 cubic, periodic and stoichiometric cells of 162 atoms, with no surface and no hydrogen of their own. A learned potential cooled each from a melt, at 30 K/ps from 1,900 to 700 K, at no pressure. Most compositions were cooled more slowly, but those like this one then tend to crystallise. r²SCAN relaxed the cells to zero pressure, though a cube keeps a shear stress of about 1 GPa, and aged them: it put a vacancy (neutral, and +2) or a proton at each O, or a hydride beside each metal atom, relaxed, undid that and relaxed again, and kept any form that was over 0.04 eV lower with no O–O or metal–metal bond. A wider search can still find lower ones. A sputtered or ALD film isn't made so, and its structure may differ.", "known_errors": "Against PySCF's r²SCAN with all electrons in 11 small molecules, the gradients at In, Ga and Zn were on average 10 to 12% too small with the usual potentials, and 2 to 4% with semicore ones, which free the next s and p shells. With either they were about 4% too small at O, and 3% too large at H. In four cells of amorphous InGaZnO₄, semicore potentials raised In's by 10%, Ga's by 9% and Zn's by 4%. No value here is corrected for that. In five defects' cells with the usual potentials, a cutoff of 600 eV or four k-points moved an element's in r²SCAN by under 1% on average. No larger cell was tried, and no second code has repeated a film.", "lab_check": "Against seven measured couplings of Zn, Ga and O in crystalline oxides and hydroxides, r²SCAN's median miss was 20%, which misses our bar of 15%, LAK's 20% and HSE06's 18%. r²SCAN's were 20 to 26% too small at three Ga, 43% at the one Zn, and up to 17% too large at three O. With semicore potentials, which we tried afterwards, its median miss was 18%. We found none at In or H, or in a film.", "series": "Quadrupole couplings: added H atoms in amorphous In–Ga–Zn oxide (In:Ga:Zn = 1:1:2)", "cell": {"name": "cell 7, site 89", "atoms_with_no_defect": "In18 Ga18 Zn36 O90", "side_Å": 12.91, "film's_density_g/cm³": 5.67}, "charge": "−1", "hydrogen_is": "H on metal", "atoms_within_4_Å_of_the_defect_or_described_below,_by_their_numbers_in_this_cell,_xyz_in_Å": "H 162: 0.00 0.00 0.00; Zn 68: 0.40 -1.54 0.53; Zn 45: 1.36 0.23 -1.17; O 135: 2.18 -1.31 -0.38; O 100: -1.94 -1.19 -1.50; O 92: -0.11 2.01 1.84; Zn 37: 0.14 0.30 2.76; O 142: 0.50 -0.04 -2.95; Zn 47: 0.61 2.93 -0.24; In 6: -2.54 0.86 -1.36; O 109: -0.04 -1.70 2.54; O 75: -1.38 2.63 -0.74; O 156: 2.21 1.95 -0.85; O 120: 2.01 -0.28 2.42; O 89: -3.11 0.96 0.68; O 138: -0.14 -3.34 0.26; In 17: -2.07 2.63 1.48; In 7: -1.27 -1.42 -3.49", "about_this_form": ["This form came from a search for H on metal, which usually isn't the lowest at this charge: in r²SCAN a hydroxyl beside a metal–metal bond is often lower."], "nuclei": [{"nucleus": "²H of atom 162", "is": "an H on metal", "neighbours_(and_how_many_O_each_metal_has)": "Zn at 1.68 Å (3 O), Zn at 1.81 Å (3 O); nearest O at 2.58 and 2.72 Å", "C_Q_MHz": {"r²SCAN": -0.036, "LAK": -0.037, "HSE06": -0.037}, "η": {"r²SCAN": 0.88, "LAK": 0.89, "HSE06": 0.88}}, {"nucleus": "¹⁷O of atom 135", "is": "the most changed O within 4 Å", "neighbours_(and_how_many_O_each_metal_has)": "Ga at 1.77 Å (4 O), Zn at 1.92 Å (3 O), Zn at 2.01 Å (3 O)", "from_the_defect_Å": 2.58, "in_the_perfect_film": "Ga at 1.82 Å (4 O), Zn at 1.88 Å (4 O), Zn at 1.89 Å (4 O)", "moved_from_there_Å": 0.12, "in_the_perfect_film_in_r²SCAN": {"C_Q_MHz": 5.65, "η": 0.67}, "C_Q_MHz": {"r²SCAN": -4.77, "LAK": -4.43, "HSE06": -4.98}, "η": {"r²SCAN": 0.72, "LAK": 0.68, "HSE06": 0.72}}, {"nucleus": "⁶⁷Zn of atom 68", "is": "the nearest metal to an H on metal", "neighbours": "O at 1.90, 2.01 and 2.07 Å; H at 1.68 Å; nearest metal Zn at 2.63 Å", "from_the_defect_Å": 1.68, "in_the_perfect_film": "O at 1.88, 1.88, 1.98 and 2.39 Å; nearest metal Zn at 2.95 Å", "moved_from_there_Å": 0.54, "in_the_perfect_film_in_r²SCAN": {"C_Q_MHz": 55.0, "η": 0.3}, "C_Q_MHz": {"r²SCAN": 24.6, "LAK": 24.9, "HSE06": -25.4}, "η": {"r²SCAN": 0.98, "LAK": 0.98, "HSE06": 0.98}}], "other_atoms_within_4_Å": {"columns": "the atom (and its neighbours), its distance from the defect in Å, C_Q in MHz in the perfect film in r²SCAN, the same here in r²SCAN, LAK and HSE06, and η here in r²SCAN", "rows": ["Zn 45 (3 O and 1 H, was 4 O) 1.81 30.3 17.8 17.8 17.5 0.51", "O 100 (In3) 2.72 4.51 4.90 4.62 5.12 0.35", "O 92 (In2Zn2) 2.73 -2.55 -2.37 -2.26 -2.42 0.87", "Zn 37 (4 O) 2.78 21.1 -16.7 -17.1 -17.5 0.97", "O 142 (In3Zn) 2.99 1.97 2.03 1.90 2.09 0.24", "Zn 47 (5 O) 3.00 17.0 15.1 15.4 15.4 0.88", "In 6 (5 O) 3.01 282 297 293 312 0.71", "O 109 (InZn3) 3.06 2.48 2.19 2.14 2.31 0.83", "O 75 (In2Zn2) 3.06 -2.21 -2.24 -2.07 -2.39 0.87", "O 156 (In2Zn2) 3.07 2.54 2.66 2.36 2.86 0.60", "O 120 (InGaZn, was InGaZn2) 3.16 3.14 3.54 3.28 3.66 0.39", "O 89 (In2Ga) 3.33 4.36 4.40 4.05 4.64 0.66", "O 138 (Zn3) 3.35 4.06 4.09 3.80 4.25 0.21", "In 17 (6 O) 3.66 -246 -259 -258 -273 0.14", "In 7 (6 O) 3.97 248 253 248 263 0.32"]}, "run_times": ["r²SCAN ground state, with core levels and field gradients, in VASP, 2 runs (162 to 163 atoms): 668 to 710 s each on 16 vCPUs (AMD EPYC, Intel Xeon).", "LAK ground state, with core levels and field gradients, in VASP (163 atoms): 661 s on 16 vCPUs (Intel Xeon).", "HSE06 ground state, with core levels and field gradients, in VASP (163 atoms): 3,693 s on 16 vCPUs (AMD EPYC)."]}